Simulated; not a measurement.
{"formula": "Ag3NbF8", "space_group": "C222", "property": "band gap under pressure", "method": {"name": "r²SCAN+rVV10, from cells of slightly less and more volume with the shape and atoms relaxed, at 0 K", "program": "dft", "known_error": "In our tests of r²SCAN on nine mostly stiff crystals without moments, the gap's dE/d ln V was on average 1.0 eV from the measured one and its dE/dP 7 meV per GPa, though a soft crystal's error per GPa can be many times that."}, "notes": ["The remaining notes are on the crystal's structure and ground state.", "r²SCAN+rVV10 puts Cu's and Ag's filled d levels too high, so such a compound's gap is typically 1 to 2 eV too narrow, and can close."], "caution": "Some of these results are doubtful; see the notes after them.", "structure": {"cell": {"a": 5.571, "b": 10.336, "c": 7.751}, "sites": [["Ag", "2a", 0, 0, 0], ["Ag", "4k", 0.25, 0.25, 0.7786], ["Nb", "2d", 0, 0, 0.5], ["F", "4g", 0, 0.2019, 0], ["F", "4h", 0, 0.1861, 0.5], ["F", "8l", 0.2392, 0.0131, 0.6741]], "relaxed_in": "r²SCAN+rVV10", "starting_structure": "a calculated one from the Alexandria database"}, "values": {"gap_slope_with_pressure_meV_per_GPa": null, "gap_slope_with_log_volume_eV": null, "least_direct_gap_slope_with_log_volume_eV": null, "hydrostatic_bulk_modulus_GPa": null}, "ground_state": {"method": "r²SCAN+rVV10", "program": "dft", "energy_above_hull_meV_per_atom": 144, "band_gap_eV": 1.74, "magnetic_order": "none"}, "notes_on_the_results": {"notes": ["Under pressure the cell's shape doesn't follow smoothly, so the numbers that follow may be far off, and don't count as results. With 2% less and more volume (steps of 0.02 in ln V), and the shape and atoms relaxed, the pressure changes by +0.11 and −0.35 GPa, which is a bulk modulus of 11.5 GPa. Each 1% of volume changes a by −0.06%, b by 1.73% and c by −0.67%. The r²SCAN+rVV10 gap changes by −15 meV when squeezed and by +46 meV when stretched, so dE/d ln V is 1.54 eV and dE/dP is −133.9 meV per GPa. The least direct gap changes by −16 meV when squeezed and by +46 meV when stretched, so its dE/d ln V is 1.56 eV and its dE/dP is −135.3 meV per GPa.", "A small strain leads to a lower energy, so the structure may be unstable, and these results are for it with its symmetry kept.", "The remaining notes are on the crystal's structure and ground state.", "Started from a learned potential's guess instead, DFT relaxes the crystal into another form, with space group C222 and 16.50 Å³ per atom, which is 9 meV per atom lower, and which the energy above the hull doesn't count."]}, "run_times": {"this_property": ["r²SCAN+rVV10 relaxation in a fixed cell, 8 runs (12 atoms, 180 k-points): from 12 s (1 step) to 24 s (5 steps) on 16 vCPUs, summing to 2.4 min.", "r²SCAN+rVV10 single point with band energies, 3 runs (12 atoms, 48 k-points, bands at 43 k-points): 20 s each on 4 vCPUs (AMD EPYC), summing to 60 s.", "Together these used 42 vCPU-minutes."]}}